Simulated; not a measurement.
{"formula": "MgO", "space_group": "Fm-3m", "property": "a dopant's or impurity's charge states, levels and formation energy", "of": {"defect": "interstitial Au"}, "series": ["Guests between the atoms in MgO (Fm-3m)", "Au between the atoms in different crystals"], "results": {"r²SCAN": {"method": {"name": "r²SCAN supercell at one k-point, searched from several starting structures in PBEsol, with more supplied afterwards, corrected for its size, and set against HSE06's band edges, with the energies of the states that are stable or nearly so from a larger supercell of 160 atoms", "program": "VASP 6.6.1 for the supercells and the alignment of the band edges, and our DFT code for the host's permittivities, gap in HSE06 and competing phases, with our own scripts for the search, the relaxations and the size correction", "known_error": "As it's run here, against 10 measured levels of interstitials (all in Si or Ge), this method was 0.08 eV off on average, or 7% of the gap (18% at worst), where guessing mid-gap is 27% off. Any that it didn't find in the gap (2) count as at its edge. That passed our mark. As it's run here, against 33 measured levels of 4d and 5d metals on a site (21 in Si or Ge), this method was 0.18 eV off on average, or 14% of the gap (35% at worst), and mostly too high, where guessing mid-gap is 26% off. Any that it didn't find in the gap (5) count as at its edge. That passed our mark. The tests of the method as it's run here weren't blind: the calculation, and our rules for which values count, were refined after results on those cases had been seen, though nothing was fitted to them. Formation energies were checked only for 8 interstitial 3d metals in Si, and were 0.43 eV (16%) from measured ones on average, and mostly too low.", "formation_energies": "They are VASP's, all lowered by 0.03 eV, which is our DFT code's difference from it on single points at a charge of +1, each with its own elements. That is because VASP's PAW files here are lighter. At a charge of +3 the shifted energy still lies about 0.11 eV above our DFT code's."}, "values": {"host_band_gap_in_HSE06_eV": 6.54, "stable_charges": [3, 2, 1, -1], "further_charges_may_be_stable": true, "transition_levels": [{"charges": "+3/+2", "above_valence_band_eV": 0.83, "below_conduction_band_eV": 5.71}, {"charges": "+2/+1", "above_valence_band_eV": 1.13, "below_conduction_band_eV": 5.4}, {"charges": "+1/-1", "above_valence_band_eV": 5.07, "below_conduction_band_eV": 1.46}], "formation_energy_with_fermi_level_at_valence_band_top_eV": {"+3": 5.42, "+2": 6.25, "+1": 7.38, "0": 12.57, "-1": 17.53}, "formation_energy_with_fermi_level_in_mid_gap_eV": 10.65, "growth_for_these_energies": {"favours_the_defect": "most", "chemical_potentials_from_elements_at_0_K_eV": {"Au": 0.0}, "in_equilibrium_with": ["elemental Au"]}, "unpaired_electrons": {"+3": 0, "+2": 1, "+1": 0, "-1": 0}, "capture_of_a_carrier": {"charge_before": -1, "captures": "hole", "zero_phonon_line_eV": 4.96, "relaxation_energy_eV": 2.79, "mean_phonon_energy_meV": null, "huang_rhys_factor": null, "classical_barrier_to_nonradiative_capture_eV": null, "emission_width_at_300_K_eV": null}}, "bader_charges": {"method": "Bader's partition of r²SCAN's density in our DFT code, on VASP's structures and spins, in units of e. They are usually much smaller than formal charges.", "by_the_cell's_charge": {"+3": {"guest": 0.83, "nearest_neighbours": [{"element": "Mg", "count": 2, "mean_charge": 1.7, "in_the_perfect_crystal": 1.74}, {"element": "O", "count": 4, "mean_charge": -1.36, "in_the_perfect_crystal": -1.74}]}, "+2": {"guest": 0.37, "nearest_neighbours": [{"element": "Mg", "count": 2, "mean_charge": 1.7, "in_the_perfect_crystal": 1.74}, {"element": "O", "count": 2, "mean_charge": -1.39, "in_the_perfect_crystal": -1.74}]}, "+1": {"guest": 0.03, "nearest_neighbours": [{"element": "Mg", "count": 2, "mean_charge": 1.69, "in_the_perfect_crystal": 1.74}, {"element": "O", "count": 2, "mean_charge": -1.42, "in_the_perfect_crystal": -1.74}]}, "−1": {"guest": -1.08, "nearest_neighbours": [{"element": "Mg", "count": 6, "mean_charge": 1.72, "in_the_perfect_crystal": 1.74}, {"element": "O", "count": 4, "mean_charge": -1.66, "in_the_perfect_crystal": -1.74}]}}}, "second_code": {"method": "Our DFT code repeated the stable states in r²SCAN as single points on VASP's structures and spins, with its own PAW files and its own energies of the elements. It then searched each for a lower electronic state, with the spin free and the atoms held. The structures, the band edges, any change in a larger supercell and any hydrogen-like estimate are taken from the first calculation, so those aren't checked.", "levels_above_valence_band": {"(+3/+2)": {"VASP_eV": 0.83, "dft_eV": 0.91, "difference_as_percent_of_the_gap": 1.1}, "(+2/+1)": {"VASP_eV": 1.13, "dft_eV": 1.17, "difference_as_percent_of_the_gap": 0.6}, "(+1/−1)": {"VASP_eV": 5.07, "dft_eV": 5.1, "difference_as_percent_of_the_gap": 0.4}}, "formation_energy_from_the_elements_in_mid_gap": {"VASP_eV": 10.68, "dft_eV": 10.65, "difference_as_percent": -0.2}, "search_by_charge": {"+3": "It found no state more than 0.05 eV lower.", "+2": "It found no state more than 0.05 eV lower.", "+1": "It found no state more than 0.05 eV lower.", "−1": "It found no state more than 0.05 eV lower."}}, "g0w0": {"method": "Our DFT code ran G₀W₀ from r²SCAN, without spin–orbit coupling, on the host's own cell, with a k-mesh of 5×5×5, and on the defect's closed shells, with the supercell's 78 sites and one k-point. A closed shell's quasiparticle gives the level with the atoms held, and our own code corrects that for the cell's size, taking its charge as a point. VASP's energy of the relaxation that follows is added where an electron leaves, and subtracted where one arrives. A level that takes several electrons at once is the mean of its steps. These levels weren't converged in the cell's size or checked against measurements, and a d or f level can depend strongly on the functional from which G₀W₀ starts.", "host's_gap_eV": 8.15, "levels": {"(+3/+2)": {"r²SCAN's_level_as_percent_of_HSE06's_gap": 13, "G₀W₀'s_level_above_its_valence_band_eV": 1.24, "as_percent_of_its_gap": 15, "steps": [{"from_charge": 3, "to_charge": 2, "G₀W₀'s_level_with_the_atoms_held_eV": 3.0, "r²SCAN's_relaxation_energy_eV": 1.89, "change_in_a_larger_supercell_eV": 0.13}]}, "(+2/+1)": {"r²SCAN's_level_as_percent_of_HSE06's_gap": 17, "G₀W₀'s_level_above_its_valence_band_eV": 1.39, "as_percent_of_its_gap": 17, "steps": [{"from_charge": 1, "to_charge": 2, "G₀W₀'s_level_with_the_atoms_held_eV": 0.5, "r²SCAN's_relaxation_energy_eV": 0.8, "change_in_a_larger_supercell_eV": 0.1}]}, "(+1/−1)": {"r²SCAN's_level_as_percent_of_HSE06's_gap": 78, "G₀W₀'s_level_above_its_valence_band_eV": 5.78, "as_percent_of_its_gap": 71, "steps": [{"from_charge": 1, "to_charge": 0, "G₀W₀'s_level_with_the_atoms_held_eV": 7.89, "r²SCAN's_relaxation_energy_eV": 1.78, "change_in_a_larger_supercell_eV": 0.02}, {"from_charge": -1, "to_charge": 0, "G₀W₀'s_level_with_the_atoms_held_eV": 2.63, "r²SCAN's_relaxation_energy_eV": 2.79, "change_in_a_larger_supercell_eV": 0.01, "doubt": "The guest has a host atom's site at a charge of −1 but not at 0, so this relaxation energy includes that rearrangement."}]}}}}, "HSE06": {"method": {"name": "HSE06 supercell at one k-point, with the atoms relaxed from where r²SCAN left them after a search in PBEsol, and from the structures that were supplied afterwards, and corrected for its size, with r²SCAN's changes of energy in a larger supercell of 160 atoms", "program": "Our DFT code, after the semilocal runs in VASP 6.6.1, with our own scripts for the search, the relaxations and the size correction", "known_error": "As it's run here, against 9 measured levels of interstitials (all in Si or Ge), this method was 0.13 eV off on average, or 12% of the gap (28% at worst), where guessing mid-gap is 26% off. Any that it didn't find in the gap (2) count as at its edge. That missed our pass mark, since it lacked over a fifth of the levels. It gave no value for 1 more. As it's run here, against 33 measured levels of 4d and 5d metals on a site (21 in Si or Ge), this method was 0.12 eV off on average, or 10% of the gap (32% at worst), and mostly too high, where guessing mid-gap is 26% off. Any that it didn't find in the gap (6) count as at its edge. That passed our mark. The tests of the method as it's run here weren't blind: the calculation, and our rules for which values count, were refined after results on those cases had been seen, though nothing was fitted to them."}, "values": {"host_band_gap_eV": 6.54, "stable_charges": [3, 2, 1, -1], "further_charges_may_be_stable": true, "transition_levels": [{"charges": "+3/+2", "above_valence_band_eV": 0.92, "below_conduction_band_eV": 5.62}, {"charges": "+2/+1", "above_valence_band_eV": 0.94, "below_conduction_band_eV": 5.6}, {"charges": "+1/-1", "above_valence_band_eV": 5.1, "below_conduction_band_eV": 1.44}]}}, "DD-RSH-CAM": {"method": {"name": "DD-RSH-CAM supercell at one k-point, with the atoms relaxed from where r²SCAN left them after a search in PBEsol, and from the structures that were supplied afterwards, and corrected for its size, with r²SCAN's changes of energy in a larger supercell of 160 atoms", "program": "Our DFT code, after the semilocal runs in VASP 6.6.1, with our own scripts for the search, the relaxations and the size correction", "known_error": "As it's run here, against 9 measured levels of interstitials (all in Si or Ge), this method was 0.23 eV off on average, or 20% of the gap (54% at worst), and mostly too high, where guessing mid-gap is 26% off. Any that it didn't find in the gap (2) count as at its edge. That missed our pass mark, since it lacked over a fifth of the levels. It gave no value for 1 more. As it's run here, against 31 measured levels of 4d and 5d metals on a site (21 in Si or Ge), this method was 0.17 eV off on average, or 13% of the gap (32% at worst), and mostly too high, where guessing mid-gap is 25% off. Any that it didn't find in the gap (6) count as at its edge. That passed our mark. It gave no value for 2 more. The tests of the method as it's run here weren't blind: the calculation, and our rules for which values count, were refined after results on those cases had been seen, though nothing was fitted to them."}, "values": {"host_band_gap_eV": 8.53, "stable_charges": [3, 1, -1], "further_charges_may_be_stable": true, "transition_levels": [{"charges": "+3/+1", "above_valence_band_eV": 2.23, "below_conduction_band_eV": 6.29}, {"charges": "+1/-1", "above_valence_band_eV": 6.43, "below_conduction_band_eV": 2.1}]}}}, "formation_energy_from_the_elements_in_mid_gap": {"about": "The guest comes from its element at 0 K, and any atom that it replaces returns to its own, so no compound limits their chemical potentials. The Fermi level is in the middle of HSE06's gap, and each method has its own lowest charge there. The elements have r²SCAN's structures and magnetic orders in each method, but for weak moments and moves worth under 0.05 eV, and any change that r²SCAN found in a larger supercell is added in each. Unless it's noted otherwise, the r²SCAN and rev-vdW-DF2 values are VASP's, shifted by our DFT code's difference from it on single points in r²SCAN. The HSE06 value comes from the same code and supercells as its levels, with no dispersion forces. The rev-vdW-DF2 value comes from single points in VASP on r²SCAN's structures and spins, at each charge within 0.5 eV of the lowest in r²SCAN. HSE06's and rev-vdW-DF2's formation energies haven't been checked against measurements.", "r²SCAN": {"program": "VASP, shifted towards our DFT code", "charge": 1, "energy_eV": 10.65}, "HSE06": {"program": "our DFT code", "charge": 1, "energy_eV": 10.67, "by_charge_with_fermi_level_at_valence_band_top_eV": {"+3": 5.54, "+2": 6.46, "+1": 7.41, "−1": 17.61}}, "rev-vdW-DF2": {"program": "VASP, shifted towards our DFT code", "charge": 1, "energy_eV": 10.72}, "agreement": {"on_the_sign": "they agree", "spread_eV": 0.07, "spread_as_percent_of_the_mean_size": 1}}, "explaining_quantities": {"about": "These are for the first supercell, and the charges that came out stable, except those whose energy is only an estimate. Each functional relaxes from the last one's structure, and stops once it's predicted to gain under 8 meV more (16 in r²SCAN, after its first step), so distances may be a few hundredths of an Å off its own minimum, or still the last one's. One k-point can split bonds that should be equal, by as much as 6% for a soft centre in a narrow gap, and so a splitting of that size doesn't show a real distortion. A guest's move off its site may be false too. Orbitals are Kohn–Sham ones at the supercell's one k-point, which misses the band edges, and count from that functional's own valence-band top with no correction for the cell's charge, so they aren't transition levels. The nearest atoms needn't all be bonded.", "host_band_edges_on_r²SCAN's_structure_with_the_mean_potentials_aligned": {"r²SCAN": {"valence_band_top_eV": 0.0, "conduction_band_bottom_eV": 5.66}, "HSE06": {"valence_band_top_eV": -0.84, "conduction_band_bottom_eV": 5.7}}, "host_static_permittivity_in_r²SCAN_principal_values": [9.8, 9.8, 9.8], "r²SCAN": {"moments_and_shares": "within VASP's atomic spheres", "by_charge": {"+3": {"nearest_atoms_Å": {"O": [1.92, 1.92, 2.11, 2.11], "Mg": [2.27, 2.28]}, "largest_move_of_a_host_atom_Å": 0.82, "the_cell's_moment_μB": 0, "highest_filled_orbital": {"eV": -0.28, "percent_on_the_guest": 5}, "lowest_empty_orbital": {"eV": 1.68, "percent_on_the_guest": 45}}, "+2": {"nearest_atoms_Å": {"O": [1.93, 1.95], "Mg": [2.22, 2.23]}, "largest_move_of_a_host_atom_Å": 0.74, "the_cell's_moment_μB": 1, "moment_on_the_guest_μB": 0.33, "highest_filled_orbital": {"eV": 0.29, "percent_on_the_guest": 35}, "lowest_empty_orbital": {"eV": 0.91, "percent_on_the_guest": 40}}, "+1": {"nearest_atoms_Å": {"O": [1.95, 1.96], "Mg": [2.22, 2.23]}, "largest_move_of_a_host_atom_Å": 0.75, "the_cell's_moment_μB": 0, "highest_filled_orbital": {"eV": 0.69, "percent_on_the_guest": 37}, "lowest_empty_orbital": {"eV": 5.71, "percent_on_the_guest": 30}}, "-1": {"nearest_atoms_Å": {"Mg": [2.36, 2.37, 2.37, 2.48, 2.5, 2.63], "O": [2.68, 2.69, 2.75, 2.79, 2.93]}, "largest_move_of_a_host_atom_Å": 3.3, "the_cell's_moment_μB": 0, "highest_filled_orbital": {"eV": 2.09, "percent_on_the_guest": 1}, "lowest_empty_orbital": {"eV": 6.05}}}}, "HSE06": {"moments_and_shares": "Hirshfeld's and Voronoi's, in our DFT code", "by_charge": {"+3": {"nearest_atoms_Å": {"O": [2.05, 2.05], "Mg": [2.27, 2.3]}, "largest_move_of_a_host_atom_Å": 0.82, "the_cell's_moment_μB": 0, "highest_filled_orbital": {"eV": -0.29, "percent_on_the_guest": 6}, "lowest_empty_orbital": {"eV": 3.35, "percent_on_the_guest": 38}}, "+2": {"nearest_atoms_Å": {"O": [1.91, 1.92], "Mg": [2.24, 2.25]}, "largest_move_of_a_host_atom_Å": 0.77, "the_cell's_moment_μB": 1, "moment_on_the_guest_μB": 0.37, "highest_filled_orbital": {"eV": 0.51, "percent_on_the_guest": 29}, "lowest_empty_orbital": {"eV": 2.08, "percent_on_the_guest": 36}}, "+1": {"nearest_atoms_Å": {"O": [1.94, 1.94], "Mg": [2.23, 2.24]}, "largest_move_of_a_host_atom_Å": 0.75, "the_cell's_moment_μB": 0, "highest_filled_orbital": {"eV": 0.9}, "lowest_empty_orbital": {"eV": 6.89, "percent_on_the_guest": 11}}, "-1": {"nearest_atoms_Å": {"Mg": [2.36, 2.37, 2.38, 2.5, 2.52, 2.66], "O": [2.66, 2.67, 2.73, 2.77, 2.92, 2.95]}, "largest_move_of_a_host_atom_Å": 3.31, "the_cell's_moment_μB": 0, "highest_filled_orbital": {"eV": 1.96, "percent_on_the_guest": 1}, "lowest_empty_orbital": {"eV": 7.04, "percent_on_the_guest": 16}}}}, "DD-RSH-CAM": {"moments_and_shares": "Hirshfeld's and Voronoi's, in our DFT code", "by_charge": {"+3": {"nearest_atoms_Å": {"O": [1.89, 2.02, 2.02], "Mg": [2.28, 2.29]}, "largest_move_of_a_host_atom_Å": 0.82, "the_cell's_moment_μB": 0, "highest_filled_orbital": {"eV": -0.27, "percent_on_the_guest": 9}, "lowest_empty_orbital": {"eV": 5.81, "percent_on_the_guest": 39}}, "+1": {"nearest_atoms_Å": {"O": [1.94, 1.94], "Mg": [2.24, 2.24]}, "largest_move_of_a_host_atom_Å": 0.76, "the_cell's_moment_μB": 0, "highest_filled_orbital": {"eV": 1.14, "percent_on_the_guest": 33}, "lowest_empty_orbital": {"eV": 9.0, "percent_on_the_guest": 9}}, "-1": {"nearest_atoms_Å": {"Mg": [2.37, 2.37, 2.37, 2.51, 2.52, 2.67], "O": [2.66, 2.67, 2.74, 2.77, 2.93, 2.95]}, "largest_move_of_a_host_atom_Å": 3.31, "the_cell's_moment_μB": 0, "highest_filled_orbital": {"eV": 2.01, "percent_on_the_guest": 33}, "lowest_empty_orbital": {"eV": 9.08, "percent_on_the_guest": 15}}}}}, "structure": {"host": {"relaxed_in": "r²SCAN", "relaxed_by": "our DFT code", "cell": {"a": 4.204}, "sites": [["Mg", "4a", 0, 0, 0], ["O", "4b", 0.5, 0.5, 0.5]], "starting_structure": "a measured one from the Crystallography Open Database"}, "defect_in_r²SCAN": {"supercell_vectors_Å": [[-6.306, 4.204, 6.306], [-6.306, -6.306, 4.204], [6.306, 4.204, 6.306]], "the_16_nearest_atoms_from_the_guest_by_charge_Å": {"+3": [["O", -1.36, 1.35, 0.0], ["O", 1.38, -1.34, 0.0], ["O", 0.91, 0.91, -1.67], ["O", -0.91, -0.9, 1.67], ["Mg", -1.6, -1.58, -0.25], ["Mg", 1.61, 1.59, 0.21], ["O", 1.14, 1.12, 2.08], ["O", -1.12, -1.11, -2.11], ["Mg", 1.2, -1.1, 2.14], ["Mg", -1.18, 1.12, -2.16], ["Mg", -1.13, 1.2, 2.15], ["Mg", 1.14, -1.17, -2.16], ["Mg", 1.1, -3.27, 0.0], ["Mg", -1.08, 3.29, -0.02], ["Mg", -3.29, 1.09, -0.01], ["O", -1.06, -3.31, -0.01]], "+2": [["O", 1.38, -1.35, 0.11], ["O", -1.38, 1.36, 0.11], ["Mg", -1.57, -1.55, 0.24], ["Mg", 1.57, 1.56, 0.26], ["O", 1.09, 1.09, -1.9], ["O", -1.11, -1.09, -1.91], ["Mg", 1.16, -1.15, -2.05], ["Mg", -1.18, 1.15, -2.05], ["O", -1.08, -1.07, 2.16], ["O", 1.09, 1.09, 2.18], ["Mg", 1.12, -1.1, 2.26], ["Mg", -1.13, 1.12, 2.26], ["Mg", 1.09, -3.27, 0.14], ["Mg", -1.09, 3.28, 0.12], ["Mg", 3.3, -1.08, 0.13], ["Mg", -3.3, 1.09, 0.12]], "+1": [["O", -1.4, 1.35, -0.24], ["O", 1.37, -1.38, -0.23], ["Mg", 1.53, 1.52, -0.54], ["Mg", -1.55, -1.53, -0.5], ["O", 1.11, 1.1, 1.93], ["O", -1.14, -1.13, 1.91], ["Mg", -1.16, 1.12, 1.95], ["Mg", 1.13, -1.15, 1.96], ["Mg", 1.07, -1.1, -2.35], ["Mg", -1.1, 1.05, -2.36], ["O", 1.1, 1.09, -2.41], ["O", -1.14, -1.13, -2.39], ["Mg", -1.1, 3.25, -0.26], ["O", 1.05, 3.28, -0.27], ["Mg", 3.27, -1.1, -0.24], ["Mg", 1.07, -3.29, -0.23]], "-1": [["Mg", -0.31, -2.26, -0.58], ["Mg", 2.27, 0.3, -0.59], ["Mg", -0.57, 0.54, 2.23], ["Mg", -0.21, 2.42, -0.5], ["Mg", -2.44, 0.19, -0.49], ["Mg", -0.22, 0.2, -2.62], ["O", -0.42, -2.28, 1.33], ["O", 2.31, 0.41, 1.33], ["O", 0.69, -0.67, 2.58], ["O", 1.93, -1.95, -0.5], ["O", -0.24, 2.39, 1.68], ["O", -2.42, 0.23, 1.69], ["Mg", 1.81, -1.8, 1.58], ["O", 1.94, 2.39, -0.53], ["O", -2.4, -1.95, -0.54], ["O", 1.89, 0.22, -2.59]]}}}, "notes": {"on all the methods": ["Charges from +3 to −1 were calculated, in a supercell of 78 atoms whose images lie 9.9 Å apart. There, at one mean-value k-point, away from Γ, VASP relaxed 75 defect structures with PBEsol, and then, with r²SCAN, the best at each charge that the defect held. A relaxation stops, often at its first step in the second functional, once it is predicted to gain under 4 meV more in the first or 8 meV in the second (16 after its first step), and that gain is counted. One that runs out of steps may have up to 50 meV left. The size correction (after Kumagai and Oba) uses a static permittivity of 9.8. Of the structures in PBEsol, 52 began from random places, at charges of +3, +2, +1, 0 and −1. Where PBEsol left other forms near the best there, the lowest few were relaxed in r²SCAN too. Last, ten in PBEsol began from the best structure of a nearby charge. That stage, with its finds carried to nearby charges, lowered the first supercell's own state by 0.11 eV at −1. After all that, one more structure was supplied, since other runs of ours suggested a lower state or a further stable charge. At −1 there was one that we had reached by relaxations, at this charge or others, from a structure that a separate search of ours by DFT had found for the same defect in another supercell. That one was relaxed in r²SCAN in the first supercell and, if it was sound there, in the larger one, which decides. That lowered r²SCAN's own state by 0.27 eV at −1. Each form that we had reached so was also tried in PBEsol at any nearby charge where it seemed promising, and only the best were supplied.", "No charge more positive than +3 was calculated, though it may reach one, so a level may be missing, and the formation energy too high.", "But for what was supplied, only its likeliest places and some random ones were calculated, so a lower one may have been missed.", "A guest that takes a host atom's site, and leaves that atom between the others, can count as this defect too, but the search often misses such forms. The values aren't compared with those of the two as separate defects, which may cost less.", "At a charge of −1 it has in effect taken one O's site in the first supercell, so the atom without a site is the host's.", "Only the nearest neighbours are listed, so longer bonds may be left out.", "Every value leaves out spin–orbit coupling, which in r²SCAN hardly changes the host's gap. It is strong in the 5d shell of Au, so any level or spin that involves that shell is less sure.", "The host was relaxed with its symmetry kept. On a coarser k-mesh that both codes took, VASP's gap with the supercell's PAW files differs from our DFT code's in HSE06 by −0.033 eV (−0.5%), and in DD-RSH-CAM by −0.105 eV (−1.2%). The conduction-band bottom is set by our DFT code's gap, so depths below it from VASP's cells would change by as much against VASP's own.", "DD-RSH-CAM's share of exact exchange comes from the electronic permittivity in r²SCAN, and wasn't made self-consistent. Fitted to the screening in the random-phase approximation on r²SCAN's bands, its inverse range is 1.47 Å⁻¹.", "The search can still miss a lower structure. In 91 settled defects of a random sample, twelve further random starting structures at each charge that they held lowered the least energy at some Fermi level by over 0.1 eV in 11, in r²SCAN's first supercell. The median of those falls was 0.4 eV (17% of the gap), and the largest 1.9 eV. Counting unstable charges too, 27 of 424 states fell by over 0.1 eV. This record's values include no such further random structures.", "At a charge of −1, the stage with random starts replaced the search's earlier state, for a gain of under 0.5 eV. That earlier state didn't go on to any larger supercell or hybrid, where it could be the lower. ", "To scale any error here, 0.1 eV is 1.5% of this crystal's gap in HSE06. The tests and other runs of ours that the methods' notes cite mostly used earlier builds of the programs."], "on r²SCAN": ["Aligned by the mean electrostatic potential, HSE06's valence-band top lies 0.84 eV below r²SCAN's, and its conduction-band bottom 0.04 eV above r²SCAN's, whose gap is 5.66 eV with the supercell's settings. Unless it is said below, a deep level stays put while those edges move, so its depth changes by that edge's shift.", "With r²SCAN, VASP also relaxed the states that are stable or nearly so in a larger supercell, of 160 atoms whose images lie 12.6 Å apart, and corrected them likewise. That changed their energies by −0.41 eV at +3, −0.28 eV at +2, −0.18 eV at +1, −0.17 eV at 0 and −0.16 eV at −1. The results include those changes, while the structures and the relaxation that follows a capture are the first cell's. Any other charge takes the change of the nearest one that was repeated. Counting from the valence-band top, the first cell alone gave (+3/+2) at 0.70 eV; (+2/+1) at 1.04 eV; (+1/−1) at 5.06 eV. A still larger cell might move (+3/+2) and the formation energy by up to as much again, either way.", "The level (+1/−1) takes more than one electron at once (negative U), and there the charge 0 lies 0.11 eV higher.", "At a charge of +3, it has 4 O at 1.92 to 2.11 Å and 2 Mg at 2.27 Å, and 2 Mg atoms have moved 0.8 Å away from it. At a charge of +2, with one unpaired electron and 50% of the atoms' spin on one Au and one O, it has 2 O at 1.94 Å and 2 Mg at 2.23 Å, and 2 Mg atoms have moved 0.7 Å away from it. At a charge of +1, it has 2 O at 1.96 Å and 2 Mg at 2.23 Å, and 2 Mg atoms have moved 0.7 Å away from it. At a charge of −1, it has 6 Mg at 2.36 to 2.63 Å and 4 O at 2.68 to 2.79 Å, and one O atom has moved 3.3 Å away from it.", "At a charge of −1 the defect can capture a hole from the valence-band top, which frees 4.96 eV. Of that relaxation, 0.44 eV is the correction for the cell's size, mostly for the ions' polarisation beyond it. The motion and its forces are only those within the cell. An atom moves by 1.5 Å or more, even to the nearest copy of the final structure. Any error in HSE06's gap passes into these energies. So this capture's relaxation may include a step from one well to another, which one pair of parabolas doesn't describe, and no phonon energy, Huang–Rhys factor, barrier or width is given. This capture is at the level (0/−1), 4.96 eV above the valence-band top and 1.57 eV below the conduction-band bottom. That isn't among the levels above, since the state at a charge of 0 misses being stable by 0.11 eV where it comes nearest. In that state, with one unpaired electron and 78% of the atoms' spin on one Au and four O, it has 4 O at 2.24 Å and 4 Mg at 2.30 Å. This isn't the light of a transition within Au's own d or f shells, which wasn't calculated. The hole is taken from its band's edge, though by this method it first traps itself in this crystal, by 0.33 eV, which would lower the zero-phonon line by as much. In our tests of an earlier version of this method in GaN, emission peaks were 0.15 to 0.9 eV too low, or 4 to 26% of its gap. The guest has a host atom's site at a charge of −1 but not at 0, so the zero-phonon line and any relaxation energy include that rearrangement, which a capture may not bring about.", "Where Au has a partly filled d or f shell, its levels are less sure, since r²SCAN misplaces such a shell.", "The size correction reaches 3.0 eV in the first supercell, so the energy at a charge of +3 and +2 is less sure. The level (+3/+2) lies inside r²SCAN's own valence band, and would leave the gap if it moved with that edge to HSE06's. HSE06 often makes so wide a gap too narrow, by a few tenths of an eV or, in the widest, by over 2 eV, so levels may lie further from one edge or both than is given, and one just inside the true gap may be missed. The edges' error also passes into the formation energies of charged states, and of those with a shallow or localised carrier.", "The chemical potentials rest on energies at 0 K in r²SCAN, by our DFT code, of the elements, the host and any competing phases, each relaxed within its symmetry and searched for lower magnetic states in small cells. Those phases were picked from lists of known and predicted crystals by earlier calculations and learned potentials' estimates, so one may have been missed. Unmeasured cells that seem to be only the host with a little of the guest weren't counted."], "on HSE06": ["Our DFT code then relaxed the perfect cell and six of the defect's structures in HSE06, on the same lattice. The perfect cell's atoms hardly moved. The valence-band top is the perfect cell's highest level, moved by HSE06's step from its k-point to the true top, and the gap of 6.5 eV is HSE06's by our DFT code.", "At each structure's end our DFT code searched for a lower electronic state, with the net spin free. The atoms were held in that search, so it can miss a state that is lower only once they have moved. For the states that count it found none more than 0.03 eV lower.", "Last, this hybrid relaxed the defect straight from each supplied structure. At −1 that gave the state that counts, whose gain on relaxing is from there.", "With r²SCAN, VASP also relaxed the states that are stable or nearly so in a larger supercell, of 160 atoms whose images lie 12.6 Å apart, and corrected them likewise. That changed their energies by −0.41 eV at +3, −0.28 eV at +2, −0.18 eV at +1, −0.17 eV at 0 and −0.16 eV at −1. HSE06 wasn't run in that cell, and its energies at those charges are given the same changes. A still larger cell might move a level by up to as much again, either way. Any other charge takes the change of the nearest one that was repeated.", "As the Fermi level rises through the gap, the defect's charge goes from +3 to +2, then +1, then −1. (+3/+2) lies 0.92 eV above the valence-band top and 5.62 eV below the conduction-band bottom. (+2/+1) lies 0.94 eV above the valence-band top and 5.60 eV below the conduction-band bottom. (+1/−1) lies 5.10 eV above the valence-band top and 1.44 eV below the conduction-band bottom. It takes more than one electron at once (negative U), and there the charge 0 lies 0.12 eV higher.", "Counting from the valence-band top, the study from r²SCAN's energies, in the same gap, has (+3/+2) at 0.83 eV; (+2/+1) at 1.13 eV; (+1/−1) at 5.07 eV.", "At a charge of +3, it has 4 O at 1.90 to 2.05 Å and 2 Mg at 2.29 Å, and 2 Mg atoms have moved 0.8 Å away from it. At a charge of +2, with one unpaired electron and 54% of the atoms' spin on one Au and one O, it has 2 O at 1.92 Å and 2 Mg at 2.24 Å, and 2 Mg atoms have moved 0.7 to 0.8 Å away from it. At a charge of +1, it has 2 O at 1.94 Å and 2 Mg at 2.24 Å, and 2 Mg atoms have moved 0.7 to 0.8 Å away from it. At a charge of −1, it has 6 Mg at 2.36 to 2.66 Å and 4 O at 2.66 to 2.77 Å, and one O atom has moved 3.3 Å away from it.", "The defect's own relaxation in HSE06 gained 0.05 eV at +3, 0.05 eV at +2, 0.02 eV at +1, 0.01 eV at 0 and 0.01 eV at −1.", "The following capture's numbers are only for information, and aren't settled, since one of its two states isn't counted as stable. At a charge of −1 the defect can capture a hole from the valence-band top, which frees 4.98 eV. The atoms then rearrange, by 23.6 amu^½ Å in mass-weighted distance, and give 3.26 eV to phonons, so the emission peaks at 1.72 eV. Of that relaxation, 0.44 eV is the correction for the cell's size, mostly for the ions' polarisation beyond it. The motion and its forces are only those within the cell. An atom moves by 1.5 Å or more, even to the nearest copy of the final structure. Any error in HSE06's gap passes into these energies. So this capture's relaxation may include a step from one well to another, which one pair of parabolas doesn't describe, and no phonon energy, Huang–Rhys factor, barrier or width is given. This capture is at the level (0/−1), 4.98 eV above the valence-band top and 1.56 eV below the conduction-band bottom. That isn't among the levels above, since the state at a charge of 0 misses being stable by 0.12 eV where it comes nearest. In that state, with one unpaired electron and 70% of the atoms' spin on one Au and four O, it has 4 O at 2.23 Å and 4 Mg at 2.30 Å. The guest has a host atom's site at a charge of −1 but not at 0, so the zero-phonon line and any relaxation energy include that rearrangement, which a capture may not bring about.", "Where Au has a partly filled d or f shell, its levels are less sure, since its starting structures and spins come mostly from semilocal functionals, and a hybrid too can misplace such a shell.", "The charge +2 is stable by only 0.01 eV, which is within this method's error, so it may not be stable at all. HSE06 often makes so wide a gap too narrow, by a few tenths of an eV or, in the widest, by over 2 eV, so levels may lie further from one edge or both than is given, and one just inside the true gap may be missed."], "on DD-RSH-CAM": ["Our DFT code then relaxed the perfect cell and six of the defect's structures in DD-RSH-CAM, on the same lattice. The perfect cell's atoms hardly moved. The valence-band top is the perfect cell's highest level, moved by DD-RSH-CAM's step from its k-point to the true top, and the gap of 8.5 eV is DD-RSH-CAM's by our DFT code. DD-RSH-CAM's share of exact exchange falls from 100% at short range to 33% at long range, which is the inverse of the crystal's electronic permittivity, and is half way between at 0.3 Å.", "At each structure's end our DFT code searched for a lower electronic state, with the net spin free. The atoms were held in that search, so it can miss a state that is lower only once they have moved. For the states that count it found none more than 0.03 eV lower.", "Last, this hybrid relaxed the defect straight from each supplied structure. At −1 that gave the state that counts, whose gain on relaxing is from there.", "With r²SCAN, VASP also relaxed the states that are stable or nearly so in a larger supercell, of 160 atoms whose images lie 12.6 Å apart, and corrected them likewise. That changed their energies by −0.41 eV at +3, −0.28 eV at +2, −0.18 eV at +1, −0.17 eV at 0 and −0.16 eV at −1. DD-RSH-CAM wasn't run in that cell, and its energies at those charges are given the same changes. A still larger cell might move a level by up to as much again, either way. Any other charge takes the change of the nearest one that was repeated.", "As the Fermi level rises through the gap, the defect's charge goes from +3 to +1, then −1. (+3/+1) lies 2.23 eV above the valence-band top and 6.29 eV below the conduction-band bottom. It takes more than one electron at once, but there the charge +2 lies 0.04 eV higher, so near that a negative U isn't shown. (+1/−1) lies 6.43 eV above the valence-band top and 2.10 eV below the conduction-band bottom. It takes more than one electron at once (negative U), and there the charge 0 lies 0.15 eV higher.", "Counting from the valence-band top, the study from r²SCAN's energies, in HSE06's gap of 6.5 eV, has (+3/+2) at 0.83 eV; (+2/+1) at 1.13 eV; (+1/−1) at 5.07 eV. That puts (+3/+2) 5.71 eV, (+2/+1) 5.40 eV and (+1/−1) 1.46 eV below HSE06's conduction-band bottom.", "At a charge of +3, it has 4 O at 1.89 to 2.02 Å and 2 Mg at 2.29 Å, and 2 Mg atoms have moved 0.8 Å away from it. At a charge of +1, it has 2 O at 1.94 Å and 2 Mg at 2.24 Å, and 2 Mg atoms have moved 0.7 to 0.8 Å away from it. At a charge of −1, it has 6 Mg at 2.37 to 2.67 Å and 4 O at 2.66 to 2.77 Å, and one O atom has moved 3.3 Å away from it.", "The defect's own relaxation in DD-RSH-CAM gained 0.16 eV at +3, 0.17 eV at +2, 0.04 eV at +1, 0.02 eV at 0 and 0.03 eV at −1.", "The following capture's numbers are only for information, and aren't settled, since one of its two states isn't counted as stable. At a charge of +3 the defect can capture an electron from the conduction-band bottom, which frees 6.25 eV. Of that relaxation, 0.49 eV is the correction for the cell's size, mostly for the ions' polarisation beyond it. The motion and its forces are only those within the cell. By the forces that set off that motion, the phonons' mean energy is 71 meV, and so the Huang–Rhys factor is 31. That makes the band 0.93 eV wide at half its height in the cold, and 0.99 eV at 300 K. The two states' parabolas cross 1.9 eV up, which is the classical barrier to capture without light. Any error in DD-RSH-CAM's gap passes into these energies. This capture is at the level (+3/+2), 2.27 eV above the valence-band top and 6.25 eV below the conduction-band bottom. That isn't among the levels above, since the state at a charge of +2 misses being stable by 0.04 eV where it comes nearest. In that state, with one unpaired electron and 82% of the atoms' spin on one Au and two O, it has 3 O at 1.92 to 2.31 Å and 2 Mg at 2.25 Å, and 2 Mg atoms have moved 0.7 to 0.8 Å away from it.", "Where Au has a partly filled d or f shell, its levels are less sure, since its starting structures and spins come mostly from semilocal functionals, and a hybrid too can misplace such a shell.", "In our tests on oxides of Zn, Cd or main-group metals, DD-RSH-CAM's gap was usually wider than the measured one, in nine of them by 0.7 eV on average. So this gap may be too wide, and levels may lie nearer one edge or both than is given."]}, "run_times": ["HSE06 single point, with a search for lower states, in our DFT code (78 atoms): 170 s on 8 vCPUs (AMD EPYC).", "HSE06 relaxation, with a search for lower states, in our DFT code, 2 runs (78 to 79 atoms): 87 to 552 s each on 8 vCPUs (AMD EPYC, AMD EPYC 9755).", "HSE06 band edges of the host in our DFT code (2 atoms): 5 s on 16 vCPUs (AMD EPYC).", "HSE06 relaxation, with a search for lower states, in our DFT code, 5 runs (79 atoms): 14 to 32 s each on one H200.", "DD-RSH-CAM single point, with a search for lower states, in our DFT code (78 atoms): 275 s on 8 vCPUs (AMD EPYC).", "DD-RSH-CAM relaxation, with a search for lower states, in our DFT code, 2 runs (78 to 79 atoms): 150 to 1,498 s each on 8 vCPUs (AMD EPYC).", "DD-RSH-CAM band edges of the host in our DFT code (2 atoms): 6 s on 16 vCPUs (AMD EPYC).", "DD-RSH-CAM relaxation, with a search for lower states, in our DFT code, 5 runs (79 atoms): 26 to 45 s each on one H200.", "HSE06 single point, with a search for lower states, in our DFT code (79 atoms): 41 s on one H100.", "HSE06 relaxation, with a search for lower states, in our DFT code (79 atoms): 53 s on one H100.", "DD-RSH-CAM relaxation, with a search for lower states, in our DFT code (79 atoms): 26 s on one H100.", "DD-RSH-CAM single point, with a search for lower states, in our DFT code (79 atoms): 26 s on one H200.", "HSE06 single point of a reference in our DFT code (1 atoms): 15 s on 8 vCPUs (AMD EPYC).", "r²SCAN single point, with a search for lower states, in our DFT code, 5 runs (78 to 79 atoms): 38 to 206 s each on 8 vCPUs (AMD EPYC, AMD EPYC 9755, Intel Xeon).", "r²SCAN single point of a reference in our DFT code (1 atoms): 7 s on 8 vCPUs (Intel Xeon).", "G₀W₀ of the host in our DFT code (2 atoms): 4 s on 32 vCPUs (AMD EPYC).", "G₀W₀ of a doped supercell in our DFT code, 3 runs (79 atoms): 132 to 195 s each on 16 vCPUs (AMD EPYC, Intel Xeon)."]}